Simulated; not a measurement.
{"fragment": "AlH(CH3)2", "formula": "AlC2H7", "covered_by": "acac*, 4 in the cell, or 2.4 a nm²", "abbreviations": {"acac": "acetylacetonate, C5H7O2"}, "face": "NiAl(110)", "about": "Part of a network of reactions for the thermal atomic layer deposition of NiAl on itself. The slab was cut from the crystal at rev-vdW-DF2's lattice (a = 2.881 Å), and is 6.2 Å thick, with its lowest 50% of atoms held and Al and Ni outermost. In rev-vdW-DF2 it had the lowest surface energy of 8 endings of 5 low-index faces that aren't polar, each in its smallest cell, at chemical potentials midway between those of the film's equilibria with its two neighbouring solids. In rev-vdW-DF2's tests of this slab with Cl, CO and an adatom, a finer k-mesh than the energies' moved an energy of adsorption by up to 0.02 eV (1.2%), a wider cell (where the site was the same) by 0.01 eV (1.1%), and more held layers by 0.04 eV (2.9%), where the percentages are of those energies' mean size.", "method": "Plane-wave PAW DFT in our DFT code. rev-vdW-DF2 made the structures and vibrations, from starts that learned potentials proposed, and r²SCAN+rVV10, optB88-vdW and RPBE are single points on those structures. optB88-vdW is close kin to rev-vdW-DF2, so their agreement shows little. RPBE has no dispersion, so it binds large fragments too weakly, to the slab and to each other. A star marks what is adsorbed. Energies are electronic, with no zero-point energy unless they say so. PET-MAD ran with D3 dispersion. The slab is Al56Ni56, with its lowest 56 atoms held, in a cell of 1.64 nm² by 27.5 Å, with a dipole correction. Its k-mesh is 2×2 shifted for structures and 3×3 for energies, which are extrapolated from a Gaussian smearing of 0.2 eV. Each energy had a search for lower electronic states. rev-vdW-DF2's also tested for a magnet, and the other methods have spin only where it found one. In a bond or a structure the slab's atoms are marked (s) and the layer's (l), and z is from the slab's highest atom under the layer alone. Atoms count as bonded within 1.22 times the sum of their covalent radii plus 0.1 Å, and hollows of different stacking aren't told apart. Wavenumbers are with the slab held still, so by the reduced mass the stretch of a bond to one of its atoms is too low, by up to about half where that atom is much the lighter. The layer is held still too, so the stretch of a heavy atom's bond to one of its light atoms can be several times too low. The layer's copies are spectators, and whatever the equation names is added to them. Every structure has that same count, which stay whole on the slab but are arranged anew, and its energy is taken against the layer alone, as its own search arranged it, which needn't be the lowest way. What is added can squeeze the spectators into the rest of a small cell, which can cost more than on a wide face at this coverage. Only a metal atom that is added, bare or in a complex, may bond to spectators, and not if one of its ligands is their like. Any other bond to one counts as another species, and so as another step. Whether such a layer would form, or last at a process's temperature, isn't tested here.", "the_layer_alone_in_rev-vdW-DF2": {"copies_by_their_bonds": {"O to 1 Al (×2)": 4}}, "known_errors": ["Against 9 binding energies of H, O and small molecules on Ru, Rh and Ir, derived from measurements, the mean absolute error was 0.33 eV (29% of the mean size) in rev-vdW-DF2, 0.49 (43%) in r²SCAN+rVV10, 0.33 (29%) in optB88-vdW and 0.29 (25%) in RPBE. In rev-vdW-DF2, all of them were too strong. RPBE's error is mostly that of NH₃ and two alkanes, which it binds too weakly or not at all. In rev-vdW-DF2, 7 differences between them of over 0.2 eV (0.61 on average) were 25% off, and 100% had the right sign. So rev-vdW-DF2 missed our pass mark (0.2 eV and 25%, with differences under 50% off and 85% right in sign). Trends between faces are barely tested. No measured case had a halogen, a precursor or a large ligand, or was on Mo or a compound.", "In all 26 whole reactions that were checked against tabulated enthalpies (of metal halides, carbonyls and RuO₄), all four methods put the way from the gaseous precursor to the film too far uphill, by a mean 1.6 to 1.9 eV a molecule (47% to 57% of the mean size). Their spread doesn't show this error, and how it's shared among the steps is unknown.", "That check is of clean faces. Among spectators only two values were checked, water's binding among O on Ru and CO's barrier to burning among O on Rh (with 0.44 of a layer, against the measured 0.5), and the mean absolute error was 0.18 eV (20% of the mean size) in rev-vdW-DF2, 0.33 (37%) in r²SCAN+rVV10, 0.18 (21%) in optB88-vdW and 0.27 (30%) in RPBE. These are too few for a pass.", "A lower arrangement may exist. A fragment that is no step's reactant has seldom had such a start.", "Of 161 random states and tops on covered faces, a search twice as long from another seed found one lower by over 0.1 eV for 29 (18%), by 1.12 eV at most, and only a higher one for 25. It found one for 1 of the 2 that had none.", "In 14 random cases with no spin in the narrower cells, VASP's r²SCAN+rVV10 gave the saddles' heights over their two ends within 0.008 eV of this program's on average (1.0% of their mean size), and 0.04 eV at worst."], "search": "The learned potential PET-MAD relaxed 56 starts, and then 48 changes to the lowest. The starts brought the free molecule down onto the layer or into a hole in it, or took its poses from the clean face, so a lower form may lie behind a barrier. Some were set aside, as it broke up (1 start). Another learned potential relaxed the lowest again. DFT relaxed 5 of the proposed structures.", "reaction": "AlH(CH3)2(g) → AlH(CH3)2*", "its_energy_eV": {"covered": {"rev-vdW-DF2": -1.6, "r²SCAN+rVV10": -1.88, "optB88-vdW": -1.64, "RPBE": -0.34, "range": "1.54 eV, 113% of their mean size (0.28 eV without RPBE)", "signs": "agree"}, "clean": {"rev-vdW-DF2": -1.78, "r²SCAN+rVV10": -2.09, "optB88-vdW": -1.72, "RPBE": -1.06}}, "rise_from_the_clean_face_eV": {"rev-vdW-DF2": 0.19, "r²SCAN+rVV10": 0.2, "optB88-vdW": 0.08, "RPBE": 0.72, "range": "0.64 eV, 215% of their mean size (0.12 eV without RPBE)", "signs": "agree"}, "entrance": "PET-MAD pressed the molecule through the layer onto the slab and lifted it off in several ways, and DFT relaxed only the highest point of the lowest one or two, with the height of its centre held and springs that keep its bonds from stretching far, which can raise it. A point whose layer then moved by over 0.8 Å is passed over, so the easiest way in may be lower. It lay 5.8 Å from the slab, and at -0.14 eV against the free molecule in rev-vdW-DF2. So no clear barrier over the gas was seen, but the potential may hide one further in. The layer moved by up to 0.3 Å in that relaxation, so a point further in may lie higher.", "in_rev-vdW-DF2": {"bonded": "Al to 2 Al and 2 Ni; H to 1 Ni", "bonded_on_the_clean_face": "Al to 2 Al and 2 Ni; H to 1 Ni", "bonds_to_the_slab_Å": {"Al1–Ni(s)": [2.52, 2.59], "Al1–Al(s)": [2.84, 3.09], "H10–Ni(s)": [1.53]}, "own_bonds_Å": {"Al1–C2": 2.01, "Al1–C6": 2.01, "Al1–H10": 1.91}, "bader_charge_e": 0.12, "bader_charges_e": {"Al1": 2.04, "C2": -0.68, "C6": -0.67}, "work_function_eV": {"the_layer_alone": 3.18, "with_it": 3.25}, "wavenumbers_cm-1": "73 107 130 149 160 164 206 212 253 344 533 579 595 620 646 696 804 1144 1150 1391 1395 1397 1407 1739 2902 2905 2969 2984 2997 3000", "to_the_nearest_spectators_Å": ["H5–H(l) 2.43", "H3–C(l) 2.94", "Al1–H(l) 3.05"], "structure_Å": "Al1 0.00 0.00 1.77; C2 0.17 -1.65 2.90; H3 1.06 -2.26 2.67; H4 0.18 -1.39 3.97; H5 -0.70 -2.30 2.71; C6 -0.29 1.61 2.94; H7 0.70 2.07 3.11; H8 -0.68 1.29 3.92; H9 -0.94 2.41 2.55; H10 1.70 0.68 1.21; Al(s) -1.03 1.64 -0.32; Al(s) 1.39 -1.82 -0.30; Ni(s) 1.42 0.68 -0.29; Ni(s) -0.96 -0.86 -0.40; H(l) -2.39 -3.62 3.85; C(l) 1.97 -4.95 3.40; H(l) 1.88 0.31 4.14"}, "notes": ["Some of the clean face's values are from a cell of another width."], "doubts": ["Some of these results are doubtful; see the notes after them."], "notes_on_the_results": {"doubts": ["In rev-vdW-DF2 2 of 5 starts of AlH(CH3)2* didn't stay as they were. The lowest of those became AlH(CH3)* + CH3*, 0.17 eV below the given state, which may be short-lived."]}, "run_times": ["a search for a fragment's layers with the learned potential PET-MAD (224 atoms): 5,037 s on 16 vCPUs (AMD EPYC).", "anneals by molecular dynamics, and relaxations with a learned potential, and not DFT (168 atoms): 86 s on one shared H100.", "relaxations with a learned potential, and not DFT, 2 runs (168 to 178 atoms): 3 s each on one shared H100.", "rev-vdW-DF2 relaxation of a slab in our DFT code, 9 runs (168 to 178 atoms): 335 to 820 s each on 16 vCPUs (AMD EPYC, Intel Xeon).", "rev-vdW-DF2 single point on a slab in our DFT code, with a search for lower electronic states, 6 runs (168 to 178 atoms): 87 to 2,078 s each on 16 vCPUs (AMD EPYC, Intel Xeon).", "a search for a fragment's poses with the learned potential PET-MAD (122 atoms): 1,419 s on 16 vCPUs (AMD EPYC).", "a search for a fragment's poses among spectators with the learned potential PET-MAD (178 atoms): 3,617 s on 16 vCPUs (Intel Xeon).", "r²SCAN+rVV10 single point on a slab in our DFT code, with a search for lower electronic states, 4 runs (168 to 178 atoms): 252 to 759 s each on 16 vCPUs (AMD EPYC, Intel Xeon).", "optB88-vdW single point on a slab in our DFT code, with a search for lower electronic states, 4 runs (168 to 178 atoms): 88 to 353 s each on 16 vCPUs (AMD EPYC, Intel Xeon).", "RPBE single point on a slab in our DFT code, with a search for lower electronic states, 4 runs (168 to 178 atoms): 69 to 148 s each on 16 vCPUs (AMD EPYC, Intel Xeon).", "rev-vdW-DF2 force constants of an adsorbate by finite differences in our DFT code, 2 runs (178 atoms): 982 to 1,013 s each on 16 vCPUs (AMD EPYC).", "rev-vdW-DF2 relaxation with a molecule's height held in our DFT code, with the learned potential PET-MAD choosing the steps, 2 runs (178 atoms): 575 to 927 s each on 16 vCPUs (Intel Xeon)."]}